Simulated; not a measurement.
{"formula": "Tl2MnScO6", "space_group": "P1", "property": "effective masses", "method": {"name": "r²SCAN without spin–orbit coupling or phonons, as the bare bands' conductivity masses, averaged over each edge's carriers at 300 K", "program": "The DFT code and BoltzTraP2 26.3.1", "known_error": "We have no test on magnets or on bands as narrow as its holes', whose masses depend strongly on the functional, and whose real carriers often hop as small polarons."}, "notes": ["A carrier's mass is the harmonic mean over directions.", "The distance to the next band is the least at one k-point, among the states within 0.1 eV of the edge.", "The moments are held in their order, which a real crystal may have lost at 300 K. Another order, even of nearly the same energy, can halve or double a heavy mass.", "The remaining notes are on the crystal's structure and ground state.", "r²SCAN can choose the wrong magnetic order, or give one to a crystal that really has none."], "caution": "Some of these results are doubtful; see the notes after them.", "structure": {"cell": {"a": 5.365, "b": 5.503, "c": 5.568, "alpha": 61.94, "beta": 89.96, "gamma": 62.24}, "sites": [["Tl", "1a", 0, 0, 0], ["Tl", "1a", 0.4865, 1.0001, 0.5092], ["Mn", "1a", 0.267, 0.4589, 0.829], ["Sc", "1a", 0.7603, 0.4632, 0.3209], ["O", "1a", 0.0581, 0.3157, 0.1003], ["O", "1a", 0.1404, 0.317, 0.622], ["O", "1a", 0.4008, 0.5574, 0.075], ["O", "1a", 0.5049, 0.5607, 0.5955], ["O", "1a", 0.6484, 0.9385, 0.1277], ["O", "1a", 0.89, 0.9707, 0.6086]], "relaxed_in": "r²SCAN", "starting_structure": "a calculated one from the Alexandria database"}, "values": {"electron_mass_mₑ": 0.47, "electron_masses_by_direction_mₑ": {"at 7° from [111]": 0.41, "at 6° from [10−1]": 0.42, "at 18° from [1−11]": 0.62}, "electron_density_of_states_mass_mₑ": 0.48, "effective_density_of_conduction_states_at_300_K_per_cm3": 8.5e+18, "distance_to_the_next_conduction_band_of_its_spin_eV": 1.04, "hole_mass_mₑ": 8.0, "hole_masses_by_direction_mₑ": {"at 15° from the normal to the ac plane": 4.1, "at 12° from [101]": 14, "at 18° from [10−1]": 16}, "hole_density_of_states_mass_mₑ": 9.3, "effective_density_of_valence_states_at_300_K_per_cm3": 7.1e+20, "distance_to_the_next_valence_band_of_its_spin_eV": 1.09}, "ground_state": {"method": "r²SCAN", "program": "dft", "energy_above_hull_meV_per_atom": 105, "magnetic_order": "antiferromagnetic"}, "notes_on_the_results": {"notes": ["The gap of these bands, 0.17 eV, is well under HSE06's, 1.61, but HSE06 can overstate the gaps of such compounds, so either may be the nearer.", "The real crystal may be a metal, without these band edges.", "The magnetic cell is twice as large as the crystal's primitive cell. That folds the bands, so the next band can be the same one, brought from another wavevector.", "The remaining notes are on the crystal's structure and ground state.", "Without a U, the gap in r²SCAN of a compound with moments on an open d shell can be several times too narrow."]}, "run_times": {"this_property": ["r²SCAN single point with band energies, 5 runs (20 atoms, 405 k-points, spin-polarised): from 75 s (bands at 307 k-points) to 4.1 min (bands at 320 k-points) on 16 vCPUs, summing to 12 min.", "BoltzTraP2, band interpolation and Boltzmann transport (20 atoms, 4 bands, 646 irreducible k-points): 13 s on 4 vCPUs (AMD EPYC).", "Together these used 3.3 vCPU-hours."]}}